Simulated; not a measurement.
{"formula": "TiPt9Zn2", "space_group": "P4/mmm", "property": "electric field gradients and quadrupole couplings", "method": {"name": "r²SCAN", "program": "dft", "known_error": "These runs use's own PAW data, which differ from the ground state's."}, "notes": ["The gradients are for atoms at rest. Vzz is the tensor's principal value of largest size. A coupling is the size of eQVzz/h, for the isotope's tabulated quadrupole moment Q (Stone, IAEA, INDC(NDS)-0833, 2021). A site's number counts its element's sites in the structure's order.", "Spin–orbit coupling is left out, which can move the gradients at and beside Pt. In our tests it moved some heavy elements' by next to nothing, and Bi's in Bi₂Se₃ by over half."], "caution": "Some of these results are doubtful; see the notes after them.", "structure": {"cell": {"a": 3.905, "c": 11.676}, "sites": [["Ti", "1a", 0, 0, 0], ["Pt", "1c", 0.5, 0.5, 0], ["Pt", "2e", 0, 0.5, 0.5], ["Pt", "2h", 0.5, 0.5, 0.3329], ["Pt", "4i", 0, 0.5, 0.1649], ["Zn", "2g", 0, 0, 0.3374]], "relaxed_in": "r²SCAN", "starting_structure": "a calculated one from the Alexandria database"}, "values": {"sites": {"Ti": {"Vzz_1e21_V_per_m2": -0.32, "asymmetry": 0.0, "isotope": "49Ti", "quadrupole_coupling_size_MHz": 1.89, "highest_NQR_line_MHz": 0.404}, "Pt1": {"Vzz_1e21_V_per_m2": -11.4, "asymmetry": 0.0, "Vzz_axis": "along c"}, "Pt2": {"Vzz_1e21_V_per_m2": -6.98, "asymmetry": 0.26, "Vzz_axis": "at right angles to c"}, "Pt3": {"Vzz_1e21_V_per_m2": -5.8, "asymmetry": 0.0, "Vzz_axis": "along c"}, "Pt4": {"Vzz_1e21_V_per_m2": -7.88, "asymmetry": 0.11, "Vzz_axis": "at right angles to c"}, "Zn": {"Vzz_1e21_V_per_m2": 0.4, "asymmetry": 0.0, "isotope": "67Zn", "quadrupole_coupling_size_MHz": 1.18, "highest_NQR_line_MHz": 0.354}}}, "ground_state": {"method": "r²SCAN", "program": "dft", "energy_above_hull_meV_per_atom": 3, "magnetic_order": "none"}, "notes_on_the_results": {"notes": ["By Löwdin's projections in the DFT code, Pt1's d orbitals hold 8.94 electrons, and dxy + dx²−y² − (dxz + dyz)/2 − dz² is +0.01, with z along the axis of Vzz; Pt2's d orbitals hold 9.06 electrons, and dxy + dx²−y² − (dxz + dyz)/2 − dz² is +0.13, with z along the axis of Vzz; Pt4's d orbitals hold 8.98 electrons, and dxy + dx²−y² − (dxz + dyz)/2 − dz² is +0.07, with z along the axis of Vzz. These counts move charge from anions to cations, so they compare only between sites with like neighbours, and to about 0.03 electron. A positive imbalance makes Vzz more positive, but uneven p orbitals, which aren't counted, often outweigh it.", "The gradient at Pt1, Pt2, Pt3 and Pt4 is what is left of large parts that cancel.", "At Ti and Zn, a coarser mesh of k-points may change the gradient by up to a quarter, or by 0.04 × 10²¹ V/m² where it is small.", "We haven't compared a gradient at Pt1, Pt2, Pt3 and Pt4 with measurement, so the known error doesn't cover it."]}, "run_times": {"this_property": ["r²SCAN single point with electric field gradients (12 atoms, 1,024 k-points): 2.7 min on 4 vCPUs (Intel Xeon).", "r²SCAN single point with electric field gradients on a coarser k-mesh as a check (12 atoms, 486 k-points): 23 s on 4 vCPUs (Intel Xeon).", "r²SCAN single point (12 atoms, 486 k-points): 45 s on 4 vCPUs (AMD EPYC).", "Together these used 15 vCPU-minutes."]}}